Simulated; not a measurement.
{"formula": "LiBaF3", "space_group": "Pm-3m", "property": "relaxed structure and ground state", "method": {"name": "PBE", "program": "dft", "in_general": "The crystal is relaxed with density functional theory in a plane-wave PAW code, using PBE, a GGA functional, with spin. DFT starts from a learned potential's guess (PET-MAD or PET-OMat) where that lies near the starting structure, and from the starting structure too where the guess goes far. A few collinear magnetic orders are tried wherever a moment survives, and the relaxation keeps the starting symmetry unless such an order lowers it. All this is at 0 K, for perfectly ordered crystals, without zero-point energy, spin–orbit coupling, a Hubbard U or long-range dispersion forces."}, "values": {"volume_Å3_per_atom": 13.14, "density_g_per_cm3": 5.09, "formation_energy_eV_per_atom": -3.487, "band_gap_eV": 6.67, "least_direct_gap_eV": 6.67, "magnetic_order": "none"}, "structure": {"cell": {"a": 4.036}, "sites": [["Li", "1a", 0, 0, 0], ["Ba", "1b", 0.5, 0.5, 0.5], ["F", "3d", 0.5, 0, 0]], "relaxed_in": "PBE", "starting_structure": "a calculated one from the Materials Project", "before_relaxation": {"space_group": "Pm-3m", "cell": {"a": 3.989}, "sites": [["Li", "1a", 0, 0, 0], ["Ba", "1b", 0.5, 0.5, 0.5], ["F", "3d", 0.5, 0, 0]]}}, "notes_on_the_results": {"notes": ["Relaxed LiBaF₃: space group Pm-3m, 5 atoms in the primitive cell, 13.14 Å³ per atom, 5.09 g/cm³", "Neighbours: Li has 6 F at 2.02 Å [LiF₆ octahedron]. Ba has 12 F at 2.85 Å [BaF₁₂ cuboctahedron]. F has 2 Li at 2.02 Å (180° apart) and 4 Ba at 2.85 Å. The shortest Li–Ba distance is 3.49 Å.", "Formation energy: −3.487 eV per atom, from bcc Li (space group Im-3m), bcc Ba (space group Im-3m) and F₂ molecules.", "Magnetism: no moments survive from a start with parallel spins.", "Band gap (PBE): 6.67 eV, direct, at Γ."]}, "run_times": {"this_calculation": ["PBE single point, 2 runs (5 atoms): 2 s (128 k-points, spin-polarised) and 2 s (9×9×9 k-mesh) on 4 vCPUs (AMD EPYC).", "PBE relaxation (5 atoms, 128 k-points, 5 steps): 3 s on 4 vCPUs (AMD EPYC).", "PBE single point with band energies, 2 runs (5 atoms, 128 k-points): 2 s (bands at 44 k-points) and 3 s (bands at 2 k-points) on 4 vCPUs (AMD EPYC).", "Together these used 48 vCPU-seconds."]}}